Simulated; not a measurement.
{"formula": "KIn5S8", "space_group": "C2/m", "property": "elastic stiffness", "method": {"name": "r²SCAN, from the stresses under strains of about 1% with the atoms relaxed, at 0 K", "program": "dft", "known_error": "In our tests of r²SCAN on semiconductors and insulators without moments, the bulk modulus was typically 6% from the measured one (167 crystals), and the shear modulus 4%, mostly too high (57)."}, "notes": ["The constants are the independent ones, in Voigt's notation, with x along a and y in the plane of a and b.", "The first three moduli are a polycrystal's, as Hill's means of Reuss's and Voigt's bounds, and they give the sound speeds and the Debye temperature. The hydrostatic bulk modulus is a single crystal's, in the limit of zero pressure. The minimum conductivity is Cahill's estimate of what vibrations alone would carry in the same solid fully disordered, at high temperature, and isn't the crystal's.", "An elastically stable crystal can still have unstable vibrations.", "The remaining notes are on the crystal's structure and ground state.", "The gap in r²SCAN is typically 20 to 30% too narrow, by our tests."], "values": {"bulk_modulus_GPa": 43.3, "shear_modulus_GPa": 18.8, "young_modulus_GPa": 49.4, "poisson_ratio": 0.31, "elastically_stable": true, "elastic_constants_GPa": {"C11": 91.0, "C12": 32.1, "C13": 21.5, "C22": 99.7, "C23": 20.5, "C33": 62.4, "C44": 17.3, "C55": 15.7, "C66": 10.1, "C15": -2.7, "C25": 2.0, "C35": 1.1, "C46": 0.6}, "density_g_per_cm3": 4.3, "hydrostatic_bulk_modulus_GPa": 42.0, "bulk_modulus_bounds_GPa": [42.0, 44.6], "shear_modulus_bounds_GPa": [17.1, 20.6], "universal_anisotropy_index": 1.1, "bulk_over_shear_modulus": 2.3, "young_moduli_along_x_y_z_GPa": [76.1, 85.0, 55.3], "linear_compressibilities_along_x_y_z_per_TPa": [6.15, 5.57, 12.1], "longitudinal_sound_speed_km_per_s": 3.99, "transverse_sound_speed_km_per_s": 2.09, "mean_sound_speed_km_per_s": 2.34, "debye_temperature_K": 242, "minimum_lattice_thermal_conductivity_W_per_m_K": 0.55}, "structure": {"cell": {"a": 19.099, "b": 3.878, "c": 9.316, "beta": 103.46}, "sites": [["K", "2a", 0, 0, 0], ["In", "2d", 0, 0.5, 0.5], ["In", "4i", 0.145, 0, 0.4091], ["In", "4i", 0.2129, 0, 0.8379], ["S", "4i", 0.0857, 0, 0.6241], ["S", "4i", 0.2618, 0, 0.3454], ["S", "4i", 0.3355, 0, 0.0251], ["S", "4i", 0.4315, 0, 0.7159]], "relaxed_in": "r²SCAN", "starting_structure": "a calculated one from the Materials Project"}, "ground_state": {"method": "r²SCAN", "program": "dft", "energy_above_hull_meV_per_atom": 0, "magnetic_order": "none"}, "run_times": {"this_property": ["r²SCAN relaxation in a fixed cell for the elastic constants, 9 runs (14 atoms, 80 k-points): from 14 s (4 steps) to 29 s (6 steps) on 16 vCPUs (AMD EPYC), summing to 3.2 min."]}}